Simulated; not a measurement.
{"formula": "Ni(SO4)2", "space_group": "R3", "property": "band gap", "method": {"name": "HSE06, without phonons or spin–orbit coupling", "program": "dft", "known_error": "In our tests on 44 magnetic insulators of 3d metals, HSE06 missed the measured gap, mostly an edge of absorption, by 0.7 eV on average, and was usually too wide."}, "notes": ["The least direct gap is taken within one spin.", "HSE06's band edges were sought on its k-mesh, at points where the ground state's bands lie at or near their edges, and where its own levels pointed to a narrower gap. So a place that symmetry doesn't fix is usually taken from those bands, and is only rough.", "HSE06 can hold up moments and open a false gap in a compound that is really a metal, as many with one d electron or a mixed valence are.", "Coordinates of k are in the reciprocal axes of the conventional cell.", "The remaining notes are on the crystal's structure and ground state.", "r²SCAN+U can choose the wrong magnetic order, or give one to a crystal that really has none."], "values": {"band_gap_eV": 1.4, "gap_type": "between opposite spins", "valence_top_at": "Γ", "conduction_bottom_at": "zone-boundary point k = (0, 0, 1.5)", "least_direct_gap_eV": 1.54, "least_direct_gap_at": "near k = (0, 0, 1.3)", "sizes_of_the_largest_moments_within_atomic_spheres_μB": {"Ni": 1.82, "O": 0.44}}, "structure": {"cell": {"a": 8.414, "c": 22.317}, "sites": [["Ni", "3a", 0, 0, 0], ["Ni", "3a", 0, 0, 0.2063], ["Ni", "3a", 0, 0, 0.4924], ["S", "9b", 0.0073, 0.7102, 0.597], ["S", "9b", 0.019, 0.2945, 0.0986], ["O", "9b", 0.0077, 0.799, 0.5413], ["O", "9b", 0.0313, 0.2056, 0.4368], ["O", "9b", 0.0884, 0.2282, 0.0507], ["O", "9b", 0.1029, 0.2555, 0.7585], ["O", "9b", 0.1265, 0.47, 0.8243], ["O", "9b", 0.1589, 0.7032, 0.9273], ["O", "9b", 0.1688, 0.7451, 0.3142], ["O", "9b", 0.1917, 0.7492, 0.612]], "relaxed_in": "r²SCAN+U (U = 2.4 eV on Ni)", "starting_structure": "a calculated one from the Materials Project"}, "ground_state": {"method": "r²SCAN+U", "program": "dft", "energy_above_hull_meV_per_atom": 167, "band_gap_eV": 0.29, "magnetic_order": "ferrimagnetic"}, "notes_on_the_results": {"notes": ["The valence top is in the majority spin, and the conduction bottom in the other."]}, "run_times": {"this_property": ["HSE06 single point with band energies, 2 runs (33 atoms, 16 k-points, spin-polarised): 1.8 min (bands at 6 k-points) and 2.3 min (bands at 3 k-points) on 16 vCPUs (AMD EPYC)."]}}